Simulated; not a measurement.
{"formula": "Zn7P10", "space_group": "Fdd2", "property": "point defect", "of": {"defect": "C on P's site", "site": ["P", "16b", 0.0497, 0.3696, 0.5967]}, "method": {"name": "HSE06 supercell at one k-point, with the atoms held where r²SCAN left them after a search in PBEsol, and corrected for its size", "program": "VASP 6.6.1, with our DFT code for the band gap and the permittivities, and pydefect 0.10.1 for the correction"}, "notes": ["Charges from +1 to −1 were calculated, in a supercell of 102 atoms whose images lie 12.6 Å apart. There, at one mean-value k-point, away from Γ, VASP relaxed eleven defect structures with PBEsol, and then, with r²SCAN, the best at each charge that the defect held. A relaxation stops, often at its first step in the second functional, once it is predicted to gain under 4 meV more in the first or 8 meV in the second, and that gain is counted. One that runs out of steps may have up to 50 meV left. The size correction (after Kumagai and Oba) uses a static permittivity of 18 to 20 by axis. Of three sites it is on the one that is lowest at a charge of −1, by 0.09 and 1.05 eV in PBEsol. Its other charges were started only there, and on another site its levels may differ. Of the five sites that P has, only three were calculated.", "Only the nearest neighbours are listed, so longer bonds may be left out.", "The remaining notes are on the crystal's structure and ground state.", "The gap in r²SCAN is typically 20 to 30% too narrow, by our tests."], "caution": "Some of these results are doubtful; see the notes after them.", "structure": {"cell": {"a": 21.507, "b": 26.074, "c": 4.36}, "sites": [["Zn", "8a", 0, 0, 0], ["Zn", "16b", 0.0002, 0.2019, 0.4709], ["Zn", "16b", 0.1117, 0.2896, 0.6666], ["Zn", "16b", 0.1204, 0.4226, 0.2698], ["P", "16b", 0.036, 0.1376, 0.821], ["P", "16b", 0.0416, 0.0611, 0.6375], ["P", "16b", 0.0439, 0.4402, 0.8615], ["P", "16b", 0.0497, 0.3696, 0.5967], ["P", "16b", 0.0798, 0.2482, 0.2149]], "relaxed_in": "r²SCAN", "starting_structure": "a calculated one from the Materials Cloud three-dimensional crystals database, as copied in the data set Massive Atomic Diversity"}, "values": {"host_band_gap_eV": 2.12, "stable_charges": [0, -1], "further_charges_may_be_stable": true, "transition_levels": [{"charges": "0/-1", "above_valence_band_eV": null, "below_conduction_band_eV": null}]}, "ground_state": {"method": "r²SCAN", "program": "our DFT code", "energy_above_hull_meV_per_atom": 71, "magnetic_order": "none"}, "notes_on_the_results": {"notes": ["VASP then ran HSE06 on three of the defect's structures and on the perfect cell, with the atoms held. Those are the states that were stable in r²SCAN or might become so, and the hybrid hasn't tested any other charge. The valence-band top is the perfect cell's highest level, moved by r²SCAN's step from its k-point to the true top, and the gap of 2.1 eV is HSE06's by our DFT code.", "A carrier that is widely spread in r²SCAN isn't shown to be localised in the hybrid. In so small a cell its exchange with itself and the size correction then make its level too deep, so that isn't settled. In our tests such acceptors came out 0.15 to 0.35 eV deeper than measured.", "A charge of +1 isn't counted, since its last carriers may belong to the host, and stay near the defect only in so small a cell. But it may be a real state of the defect.", "As the Fermi level rises through the gap, the defect's charge seems to go from +1 to 0, then −1. (+1/0) isn't settled, and came out 0.08 eV above the valence-band top and 2.03 eV below the conduction-band bottom. (0/−1) isn't settled, and came out 0.34 eV above the valence-band top and 1.78 eV below the conduction-band bottom.", "Counting from the valence-band top, the study from r²SCAN's energies, in the same gap, has (0/−1) not settled.", "At a charge of −1, it has 2 P at 1.83 Å and 2 Zn at 2.06 to 2.41 Å, where P had 2 P at 2.18 to 2.21 Å and 2 Zn at 2.50 Å, and one Zn atom has moved 0.8 Å towards the defect's site. At a charge of 0, with one unpaired electron and 33% of the atoms' spin on one C, it has 2 P at 1.80 Å and 1 Zn at 2.08 Å, where P had 2 P at 2.18 to 2.21 Å and 2 Zn at 2.50 Å (of which 1 Zn is now 3.23 Å away), and lies 0.4 Å off the site, and one Zn atom has moved 0.7 Å towards the defect's site. At a charge of +1, it has 2 P at 1.76 to 1.82 Å and 1 Zn at 2.11 Å, where P had 2 P at 2.18 to 2.21 Å and 2 Zn at 2.50 Å (of which 1 Zn is now 3.33 Å away), and lies 0.4 Å off the site.", "At a charge of 0 the structure wasn't relaxed in the hybrid, and may spread the hole too far in so polar a crystal, so its level may be deeper."], "on_the_method": {"known_error": "Only two deep acceptors' levels were checked, which were 0.06 and 0.13 eV deeper than measured."}}, "run_times": {"this_property": ["Our DFT code, r²SCAN single point (34 atoms, 24 k-points): 27 s on 4 vCPUs (AMD EPYC).", "Our DFT code, HSE06 single point with band energies (34 atoms, 24 k-points, bands at 4 k-points): 5.6 min on 32 vCPUs (AMD EPYC).", "Our DFT code, r²SCAN single point with band energies (34 atoms, 40 k-points, bands at 4 k-points): 17 s on 16 vCPUs (AMD EPYC).", "Our DFT code, r²SCAN DFPT Γ-point phonons, permittivity and Born charges with their ground state (34 atoms, 36 k-points, 243-point k-mesh for the density and further k-points of its own for the field's response): 6.6 min on 16 vCPUs (AMD EPYC).", "pydefect, finite-size charge corrections, 12 runs: 2 to 4 s each on 4 vCPUs (AMD EPYC), summing to 32 s.", "Its runs, timed or not, include those on the perfect crystal, and the semilocal search for the defect's structures."]}}